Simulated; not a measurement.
{"formula": "NaSn2Cl5", "space_group": "Pnnm", "property": "refractive index and optical absorption", "method": {"name": "r²SCAN+rVV10 by independent particles, moved to HSE06's gap, without excitons, local fields, phonons or spin–orbit coupling", "program": "dft", "known_error": "In our tests on 54 crystals with direct gaps over 1.2 eV, it missed the refractive index measured below the gap by 3% on average, while Abbe numbers were about a quarter too high, and absorption near the edge was often only half the measured."}, "notes": ["The onsets share the error of HSE06's gap. In our tests on 31 oxides and halides of Zn, Cd, Ga, In, Ge, Sn or Sb, HSE06's gap was nearly always narrower than the measured one, by 0.55 eV on average.", "The remaining notes are on the crystal's structure and ground state.", "The gap of a halide in r²SCAN+rVV10 is typically 25 to 35% too narrow, by our tests."], "caution": "The crystal's structure or ground state is in some doubt; see the notes after the results.", "values": {"refractive_index_at_long_wavelengths": 2.05, "electronic_permittivity": 4.2, "refractive_index_at_589_nm": 2.13, "refractive_index_at_589_nm_by_polarisation": {"along a": 2.08, "along b": 2.14, "along c": 2.18}, "birefringence_at_long_wavelengths": 0.083, "birefringence_at_589_nm": 0.104, "abbe_number": 17, "onset_of_direct_absorption_at_1_per_μm_eV": 3.93, "onset_above_band_gap_eV": 0.19, "onset_of_direct_absorption_at_10_per_μm_eV": 4.18, "direct_absorption_at_589_nm_per_μm": 0, "efficiency_of_an_ideal_solar_cell_0.5_μm_thick_by_direct_absorption_percent": 0.2}, "structure": {"cell": {"a": 8.155, "b": 11.834, "c": 8.649}, "sites": [["Na", "4e", 0, 0, 0.2484], ["Sn", "4g", 0.0387, 0.3262, 0], ["Sn", "4g", 0.4598, 0.8289, 0], ["Cl", "4f", 0, 0.5, 0.2955], ["Cl", "4g", 0.1625, 0.8996, 0], ["Cl", "4g", 0.3099, 0.439, 0], ["Cl", "8h", 0.1726, 0.2067, 0.2187]], "relaxed_in": "r²SCAN+rVV10", "starting_structure": "a calculated one from the Materials Project"}, "ground_state": {"method": "r²SCAN+rVV10", "program": "dft", "energy_above_hull_meV_per_atom": 0, "magnetic_order": "none"}, "notes_on_the_results": {"notes": ["Every transition is moved up by 0.51 eV, which makes the least direct gap 3.74 eV, as in HSE06. That is also its band gap.", "The transition across r²SCAN+rVV10's least direct gap, at Γ, is weak: its Kane energy 2|p|²/m is 0.33 eV, as a mean over polarisations (0.99 along a, 0.00 along b and 0.00 along c). The first transition at that point whose mean Kane energy is 1 eV or more lies 0.29 eV higher.", "Some polarisation reaches 1 per μm at 3.78 eV, and at 3.98 eV all of them do, a spread of 0.20 eV. By axis, it is first reached at 3.78 eV along a, 3.98 eV along b and 3.91 eV along c.", "Up to 11 eV, the mean ε₂, smoothed by 0.1 eV, has a peak of 6.1 at 6.3 eV.", "The remaining notes are on the crystal's structure and ground state.", "Learned potentials relaxed some other structures of this formula and put them higher, and DFT didn't calculate them, so one may still be lower."]}, "run_times": {"this_property": ["HSE06 single point with band energies (32 atoms, 8 k-points, bands at 4 k-points): 27 s on 32 vCPUs (AMD EPYC).", "r²SCAN+rVV10 single point with independent-particle optics (32 atoms, 24 k-points, 12-point k-mesh for the optics, 294 bands, k·p interpolation between the k-points): 53 s on 16 vCPUs (AMD EPYC).", "r²SCAN+rVV10 single point with independent-particle optics (32 atoms, 24 k-points, 1 k-point for the optics, 65 empty bands): 33 s on 16 vCPUs (AMD EPYC).", "Together these used 37 vCPU-minutes."]}}